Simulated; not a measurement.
{"formula": "TaRuSi", "space_group": "Pnma", "property": "plasma frequency and Fermi velocity", "method": {"name": "r²SCAN", "program": "The DFT code and BoltzTraP2 26.3.1", "known_error": "In our tests on 28 metals, its plasma frequencies missed the measured ones by 13% in the median and were mostly too high, most of all in the magnets Fe and FeSn, at 1.7 and 2.6 times the measured."}, "notes": ["BoltzTraP2 interpolated the bands from 495 irreducible k-points. The sums over the Fermi surface are at 300 K, without spin–orbit coupling. The plasma frequency is Drude's, unscreened. All electrons are taken to have one mean free path λ, which isn't calculated. Correlations that make electrons heavier are left out."], "caution": "The crystal's structure or ground state is in some doubt; see the notes after the results.", "values": {"plasma_frequency_eV": 3.14, "rms_fermi_velocity_1e5_m_per_s": 2.92, "resistivity_times_mean_free_path_1e-16_ohm_m2": 16.0, "lowest_plasma_frequency_eV": 2.51, "highest_plasma_frequency_eV": 3.8, "resistivity_times_mean_free_path_along_best_axis_1e-16_ohm_m2": 12.1, "resistivity_times_mean_free_path_along_worst_axis_1e-16_ohm_m2": 22.4}, "structure": {"cell": {"a": 6.296, "b": 3.842, "c": 7.241}, "sites": [["Ta", "4c", 0.0201, 0.25, 0.1825], ["Ru", "4c", 0.1526, 0.25, 0.5629], ["Si", "4c", 0.2743, 0.25, 0.8781]], "relaxed_in": "r²SCAN", "starting_structure": "a calculated one from the Open Quantum Materials Database"}, "ground_state": {"method": "r²SCAN", "program": "dft", "energy_above_hull_meV_per_atom": 0, "magnetic_order": "none"}, "notes_on_the_results": {"notes": ["The plasma frequency is 3.80 eV along c, 2.99 along b and 2.51 along a, with a root mean square of 3.14. On their own k-mesh, these sums have 0.65 states per eV and atom at the Fermi level.", "The resistivity times λ is 12.1 × 10⁻¹⁶ Ω m² along c, 16.5 along b and 22.4 along a, with a harmonic mean of 16.0.", "The remaining notes are on the crystal's structure and ground state.", "Learned potentials relaxed some other structures of this formula and put them higher, and DFT didn't calculate them, so one may still be lower."]}, "run_times": {"this_property": ["r²SCAN single point with band energies, 5 runs (12 atoms, 240 k-points): from 9 s (bands at 216 k-points) to 20 s (bands at 320 k-points) on 16 vCPUs (AMD EPYC), summing to 72 s.", "BoltzTraP2, band interpolation and Boltzmann transport, 3 runs (12 atoms, 6 bands): from 3 s (84 irreducible k-points) to 4 s (495 irreducible k-points) on 4 vCPUs (AMD EPYC), summing to 10 s.", "Together these used 20 vCPU-minutes."]}}